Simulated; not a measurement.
{"formula": "La4RuCu", "space_group": "C2/c", "property": "electric field gradients and quadrupole couplings", "method": {"name": "r²SCAN", "program": "dft", "known_error": "In our tests on 74 crystals, 83 quadrupole couplings of various elements lay typically 10% from the measured ones, and within 25% four times in five, though small ones can be far off."}, "notes": ["The gradients are for atoms at rest. Vzz is the tensor's principal value of largest size. A coupling is the size of eQVzz/h, for the isotope's tabulated quadrupole moment Q (Stone, IAEA, INDC(NDS)-0833, 2021). A site's number counts its element's sites in the structure's order."], "caution": "Some of these results are doubtful; see the notes after them.", "structure": {"cell": {"a": 9.12, "b": 14.259, "c": 7.175, "beta": 128.26}, "sites": [["La", "8f", 0.1782, 0.2385, 0.1837], ["La", "8f", 0.2426, 0.0148, 0.7908], ["Ru", "4e", 0, 0.1182, 0.25], ["Cu", "4e", 0, 0.6247, 0.25]], "relaxed_in": "r²SCAN", "starting_structure": "a calculated one from the Alexandria database"}, "values": {"sites": {"La1": {"Vzz_1e21_V_per_m2": 11.8, "asymmetry": 0.4, "isotope": "139La", "quadrupole_coupling_size_MHz": 58.8, "highest_NQR_line_MHz": 12.4}, "La2": {"Vzz_1e21_V_per_m2": -6.77, "asymmetry": 0.9, "isotope": "139La", "quadrupole_coupling_size_MHz": 33.7, "highest_NQR_line_MHz": 6.6}, "Ru": {"Vzz_1e21_V_per_m2": -23.2, "asymmetry": 0.3, "isotope": "101Ru", "quadrupole_coupling_size_MHz": 259, "highest_NQR_line_MHz": 76.3}, "Cu": {"Vzz_1e21_V_per_m2": 1.67, "asymmetry": 0.77, "Vzz_axis": "at 31° to its shortest bond (to La)", "isotope": "63Cu", "quadrupole_coupling_size_MHz": 8.89, "highest_NQR_line_MHz": 4.87}}}, "ground_state": {"method": "r²SCAN", "program": "dft", "energy_above_hull_meV_per_atom": 82, "magnetic_order": "none"}, "notes_on_the_results": {"notes": ["By Löwdin's projections, Cu's d orbitals hold 9.67 electrons, and dxy + dx²−y² − (dxz + dyz)/2 − dz² is +0.01, with z along the axis of Vzz. These counts move charge from anions to cations, so they compare only between sites with like neighbours, and to about 0.03 electron. A positive imbalance makes Vzz more positive, but uneven p orbitals, which aren't counted, often outweigh it.", "At La1, La2 and Ru, a coarser mesh of k-points may change the gradient by up to a quarter, or by 0.04 × 10²¹ V/m² where it is small.", "Where the asymmetry is near 1, Vzz's sign and axis say little.", "The remaining notes are on the crystal's structure and ground state.", "The crystal's relaxation moved far from the starting structure."]}, "run_times": {"this_property": ["r²SCAN single point with electric field gradients, 2 runs (12 atoms): 27 s (288 k-points) and 52 s (540 k-points) on 16 vCPUs (Intel Xeon).", "r²SCAN single point (12 atoms, 288 k-points): 20 s on 16 vCPUs (AMD EPYC).", "Together these used 26 vCPU-minutes."]}}